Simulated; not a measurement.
{"formula": "PbF2", "space_group": "Fm-3m", "property": "the electronic and static permittivities, Born charges and optical vibrations at Γ", "method": {"name": "the dielectric response, starting from the crystal as relaxed in PBE0", "program": "our DFT code", "run_in": "PBE0", "as_run": ["Our DFT code calculated the response to a field and the vibrations at Γ by perturbation theory in PBE0, for the relaxed crystal."], "by_quantity": ["birefringence: PBE0, of the electrons alone, at long wavelengths; in size", "refractive index: PBE0, of the electrons alone, at long wavelengths"], "in_general": "Perturbation theory gives the electronic permittivity and, except in most magnets, the Born charges. Where it can't take the ground state's functional, another stands in. Harmonic vibrations give the ions' part. Against measurements, r²SCAN's electronic permittivity was typically 5% off (HSE06's 2%), at worst 31% high or 66% low, and the top frequency 3%. Across 120 crystals, r²SCAN's static permittivity was typically 4% off below 20, and 21% above. Our DFT code gives the electrons' response and force constants. A repeat uses VASP. Our own scripts take slopes where runs give only forces or Berry phases, impose symmetry and sum rules, find the modes, and apply Gonze and Lee's formulas."}, "notes": ["Our DFT code calculated the response to a field and the vibrations at Γ by perturbation theory in PBE0, for the relaxed crystal."], "structure": {"cell": {"a": 5.95}, "sites": [["Pb", "4a", 0, 0, 0], ["F", "8c", 0.25, 0.25, 0.25]], "relaxed_in": "PBE0", "starting_structure": "a measured one from the Crystallography Open Database"}, "values": {"electronic_permittivity": 3.0, "static_permittivity": 39.4, "refractive_index": 1.733, "birefringence": 0, "lowest_optical_vibration_at_Γ_in_cm⁻¹": 90, "highest_vibration_at_Γ_without_the_longitudinal_shift_in_cm⁻¹": 243, "highest_vibration_at_Γ_with_the_longitudinal_shift_in_cm⁻¹": 326}, "notes_on_the_results": {"notes": ["Electronic permittivity ε∞, with the ions held: 3.00. Well below the gap and above the vibrations, the mean gives a refractive index of 1.733.", "Born charges in e, as means over directions: Pb +3.18, F −1.59.", "Static permittivity, with the ions free and the cell held: 39.4. The ions' part comes from the vibration at 90 cm⁻¹, whose kinetic energy is 85% F and 15% Pb.", "Optical vibrations at Γ, without the longitudinal shift, in cm⁻¹: 90* (×3), 243 (×3). Those marked * are infrared-active. The lowest one's kinetic energy is 85% F and 15% Pb, and the highest one's 100% F. With the field that a long polar wave brings, the highest frequency in any direction is 326 cm⁻¹, and that vibration's kinetic energy is 85% F and 15% Pb."]}, "run_times": {"this_calculation": ["Our DFT code, PBE0 DFPT Γ-point phonons with their ground state (3 atoms, 6×6×6 k-mesh): 53 s on 16 vCPUs (Intel Xeon).", "Our DFT code, PBE0 single point (3 atoms, 4×4×4 k-mesh): 4 s on 16 vCPUs (Intel Xeon).", "Our DFT code, PBE0 DFPT permittivity and Born charges with their ground state (3 atoms, 4×4×4 k-mesh): 15 s on 16 vCPUs (Intel Xeon).", "Together these used 19 vCPU-minutes."]}}